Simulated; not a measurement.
{"formula": "Ba2AuZn6Ga", "space_group": "C2/m", "property": "Bader charges", "method": {"name": "r²SCAN, with Bader's analysis of the density", "program": "our DFT code", "known_error": "In our tests on over 100 crystals, our DFT code's and VASP's mean charges of an element differed by 0.01 e in the median, and by about 0.3 e at most, in perchlorates, where our DFT code's match a calculation with all the electrons."}, "notes": ["A Bader charge is not an oxidation state: in a salt it's usually smaller, and in an alloy it also counts how the atoms share the space.", "Our own script averages the atoms' charges, and gives any maximum of the density on a bond between two like atoms of a non-metal or metalloid to those atoms.", "Electrons between the atoms, as in an electride, count as an atom's unless the density has a maximum there.", "The values leave out spin–orbit coupling."], "structure": {"cell": {"a": 12.32, "b": 6.211, "c": 7.595, "beta": 128.37}, "sites": [["Ba", "4i", 0.2322, 0, 0.8278], ["Au", "2a", 0, 0, 0], ["Zn", "4i", 0.248, 0, 0.3647], ["Zn", "8j", 0.0654, 0.2774, 0.295], ["Ga", "2d", 0, 0.5, 0.5]], "relaxed_in": "r²SCAN", "starting_structure": "a calculated one from the Alexandria database"}, "values": {"mean_charges_e": {"Ba": 1.22, "Au": -1.18, "Zn": -0.12, "Ga": -0.51}, "mean_basin_volumes_Å3": {"Ba": 29.3, "Au": 28.0, "Zn": 19.5, "Ga": 24.3}}, "ground_state": {"method": "r²SCAN", "program": "our DFT code", "energy_above_hull_meV_per_atom": 99, "magnetic_order": "none"}, "run_times": {"this_property": ["Our DFT code, r²SCAN single point with Bader charges (10 atoms, 384 k-points): 32 s on 16 vCPUs (AMD EPYC)."]}}